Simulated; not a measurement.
{"material": "amorphous SiO₂/largely crystalline HfO₂ with an oxide layer of Gd, at 10.9×10¹⁴ cations/cm²", "family": "thinner and thicker dipole layers between amorphous silica and largely crystalline hafnia", "design": {"dopant": "Gd", "codopant": null, "share": 50, "cations": 12}, "added_cations_1e14_per_cm2": {"Gd": 10.88}, "method": "Learned potentials made this structure. NEP89 quenched the two films, and PET-MAD relaxed them, and then, with every mass set to 25 u, melted the middle of the stack at 5000 K, held it at 3200 K for 4.5 ps, cooled it to 1400 K in 9 ps and then to 100 K, and relaxed it. r²SCAN in VASP at 420 eV (PAW, Γ point, dipole correction) then relaxed it for up to 12 steps, towards 0.12 eV/Å. Atoms tagged 0 stayed where the potentials put them, and those tagged 2 moved as one body. A threshold shift is the vacuum step of a blank, which is the same stack with a layer of HfO₂, less this stack's. The learned potential is poor for open 4f shells, so it melted Y in place of Gd, and only the DFT relaxation tells the two apart. There Gd is trivalent, with its 4f electrons held in the core, so their levels are left out of the gap. Our DFT code has no PAW file of Eu, Gd or Yb with 4f in the core, so VASP calculated these cells. The undoped ones are our DFT code's. The blank's layer has as many cations as this one. What HSE06 adds to the blank is taken from a blank with eight. No cell was tested for whether bonds still join the silica to the hafnia.", "check_against_measurements": "At this dose the method failed its check. With La, Al and Y, mean shifts from the blank were 0.37 V off, where predicting no shift gives 0.29, though the three came out in the measured order. From the stack with no layer, which wasn't the check's zero, they were 0.20 V off. The measured values were interpolated or scaled from other doses, and the other elements and quantities are unchecked at this one. Measured with Gd alone, in other stacks: about −0.35 V from a cap of unknown dose, though +0.11 V without the gate's silicon overlayer (Caraveo-Frescas et al., Applied Physics Letters, 2012).", "limits": "There is no silicon channel, gate metal or fixed charge, and the layer was put at the interface by hand. The potentials have no explicit long-range electrostatics. PET-MAD's energies favour large dipoles more than r²SCAN's do, so it probably exaggerates differences between layers. The slab's free faces can set its gap. The melt's height is fixed by an assumed volume for each oxide, which the added thickness mostly repeats.", "note": "This is one small glass. Its step scatters from glass to glass by 0.6 to 1.2 V, depending on the layer, so only the mean of many is a prediction. A state's shares are of its weight inside VASP's PAW spheres, and another division would give other shares.", "zero_of_the_shifts": "The blank only adds HfO₂ to HfO₂, which should shift nothing, yet its vacuum step lies 0.41 ± 0.05 V from that of the stack with no layer, for an unknown cause. So the zero of these shifts is unsure by about that much, and those from the blank were mostly more negative than the measured ones.", "threshold_shift_of_all_cells_V": {"mean": -0.701, "standard_error": 0.078, "cells": 128, "mean_from_the_stack_with_no_layer": -0.291}, "r2SCAN": {"vacuum_step_hafnia_less_silica_eV": -3.14, "slab_gap_eV": 2.634, "highest_filled_state_shares": {"O": 0.96, "Si": 0.01, "Hf": 0.0, "Gd": 0.03}, "lowest_empty_state_shares": {"O": 0.14, "Si": 0.0, "Hf": 0.86, "Gd": 0.0}, "threshold_shift_V": 1.346, "largest_force_left_eV_per_angstrom": 0.304, "dopants": {"Gd": {"effective_coordination_number": 5.51, "oxygen_bond_angstrom": 2.291, "share_of_its_oxygens_on_Si": 0.47, "share_of_its_oxygens_on_Hf": 0.58}}, "Si_O_Si_bridges": 38, "oxygens_on_one_Si": 20, "O_O_bonds": 0}, "structure_from_the_learned_potentials": {"cell_angstrom": [10.5, 10.5, 31.0], "elements": "O O O O O O O O O O Si O O Si O Si O Si Si Si O O Si O Si Si O O O O O O O O O Si Si Si Si O O O O Si Si Si Si O O O O O O Si O Si Si Si O Si Si O O O Si O O O O O O O O O Hf O O Hf O O O O Hf Hf O Hf Hf O O O O O O O Hf Hf Hf O O O Hf O O O O Hf O O O O O Hf Hf O O O O Hf O O O Hf Hf O O Hf Hf O O O Hf O Hf O O Hf Hf O Hf O Hf O O O O Gd Gd O O Gd Gd O O Gd O Gd Gd Gd O O O O O O O O O Gd O Gd O Gd O Gd", "tags": "111111010110011001101100110001111110100000001100101011010100010101000000212212122222111121121111122112211112221212222211212122112222211111212211111111111111111111111111111111", "positions_angstrom": [[9.634, 9.293, 17.087], [3.876, 10.123, 13.888], [9.778, 9.897, 11.075], [1.344, 0.538, 10.108], [9.725, 4.73, 11.218], [10.267, 3.777, 13.782], [4.453, 9.65, 6.9], [0.611, 10.102, 13.523], [8.537, 1.467, 6.452], [8.486, 7.015, 10.846], [4.617, 6.015, 12.541], [7.376, 3.233, 5.139], [0.946, 4.693, 7.141], [4.336, 3.337, 14.2], [5.847, 0.331, 10.832], [6.876, 3.673, 9.062], [5.668, 2.308, 6.664], [10.034, 3.288, 15.325], [1.771, 2.099, 10.434], [7.638, 4.477, 6.18], [7.469, 4.716, 10.104], [7.01, 2.12, 9.48], [7.037, 1.801, 5.924], [3.736, 7.984, 8.959], [9.692, 6.112, 16.916], [10.474, 10.303, 9.65], [4.227, 7.091, 6.553], [0.634, 2.072, 6.732], [2.06, 8.692, 7.034], [1.031, 7.962, 12.009], [3.318, 6.864, 13.14], [4.506, 6.098, 10.913], [10.209, 4.614, 16.416], [0.799, 2.72, 11.607], [1.433, 5.263, 12.378], [10.15, 5.696, 7.164], [1.694, 6.764, 12.907], [1.544, 3.213, 7.47], [5.978, 0.838, 9.311], [6.539, 0.26, 5.547], [0.088, 8.867, 8.866], [5.784, 6.479, 8.529], [7.687, 3.846, 7.678], [4.573, 2.698, 7.79], [4.932, 9.577, 14.992], [4.962, 7.2, 9.756], [0.469, 8.68, 7.284], [9.09, 5.178, 6.039], [5.82, 8.245, 10.562], [5.279, 3.87, 8.704], [5.631, 2.324, 14.061], [10.352, 9.984, 6.508], [4.449, 4.477, 13.038], [10.438, 9.152, 12.367], [9.738, 0.863, 8.639], [0.284, 4.11, 12.248], [5.798, 6.813, 6.922], [8.838, 5.625, 10.175], [4.536, 1.378, 8.746], [9.944, 0.983, 7.038], [3.575, 8.362, 7.37], [9.174, 8.533, 13.192], [6.461, 5.6, 6.093], [3.231, 2.062, 11.04], [6.073, 9.755, 6.763], [0.774, 2.391, 15.951], [9.519, 5.755, 8.658], [6.605, 8.215, 6.611], [3.15, 3.108, 7.129], [6.627, 10.364, 8.179], [1.504, 2.949, 9.058], [10.481, 7.232, 6.767], [4.616, 1.374, 24.044], [2.704, 5.292, 17.662], [1.114, 8.096, 25.434], [1.111, 9.35, 23.85], [3.141, 2.82, 21.394], [6.363, 5.511, 24.333], [7.328, 0.566, 17.824], [1.116, 6.624, 24.046], [6.362, 4.136, 25.804], [8.11, 9.352, 23.851], [9.864, 5.513, 24.333], [4.616, 2.844, 25.435], [8.639, 2.6, 20.041], [1.266, 3.849, 21.636], [9.993, 1.194, 20.594], [8.251, 7.951, 20.018], [8.113, 6.627, 24.043], [9.893, 7.81, 21.969], [6.334, 9.106, 22.077], [1.117, 4.098, 23.854], [0.527, 7.064, 17.009], [6.709, 8.331, 17.796], [4.679, 4.185, 21.64], [1.143, 8.937, 21.697], [4.536, 4.2, 17.648], [2.866, 1.696, 25.861], [2.863, 4.137, 25.812], [0.97, 5.059, 19.984], [8.367, 3.75, 21.696], [9.859, 1.698, 25.861], [2.866, 6.948, 25.861], [6.388, 3.061, 21.551], [1.621, 9.319, 16.061], [1.067, 9.066, 18.055], [4.906, 7.636, 20.046], [6.363, 9.388, 25.809], [8.114, 1.379, 24.035], [4.614, 6.626, 24.042], [2.91, 7.953, 18.08], [9.861, 0.262, 24.334], [8.272, 9.491, 18.476], [6.362, 6.945, 25.86], [9.864, 6.947, 25.859], [4.62, 9.351, 23.848], [4.611, 4.099, 23.852], [2.863, 0.262, 24.333], [2.877, 5.27, 22.145], [10.022, 5.176, 22.147], [1.113, 1.374, 24.05], [4.905, 7.775, 22.044], [4.615, 8.095, 25.433], [1.857, 0.236, 21.291], [2.864, 9.389, 25.802], [8.114, 2.846, 25.43], [2.923, 1.319, 19.86], [0.99, 2.399, 19.844], [8.114, 4.104, 23.848], [6.368, 1.695, 25.858], [8.113, 8.096, 25.434], [9.862, 4.139, 25.805], [6.366, 0.259, 24.333], [0.938, 7.798, 19.892], [8.042, 5.326, 20.586], [9.804, 6.401, 20.428], [8.286, 9.101, 21.72], [2.909, 8.044, 21.847], [1.114, 2.847, 25.438], [3.203, 2.732, 18.351], [2.865, 5.509, 24.338], [9.859, 9.389, 25.806], [9.859, 10.407, 22.223], [6.423, 9.194, 14.448], [5.747, 5.821, 17.264], [4.595, 9.412, 18.125], [6.701, 1.771, 16.036], [3.097, 2.336, 13.924], [4.967, 0.158, 16.235], [1.983, 0.69, 14.818], [6.488, 7.134, 15.626], [8.686, 6.768, 15.821], [5.952, 6.651, 13.265], [1.256, 3.619, 17.969], [6.07, 2.927, 17.782], [10.199, 8.481, 15.149], [2.625, 6.967, 16.091], [4.561, 1.125, 12.322], [5.856, 5.892, 22.172], [8.605, 2.629, 15.55], [9.085, 6.032, 18.4], [10.305, 10.117, 19.354], [10.132, 2.647, 22.096], [8.016, 0.093, 20.376], [4.283, 4.032, 15.658], [4.473, 8.177, 15.78], [4.772, 0.534, 19.725], [6.621, 1.75, 19.559], [2.445, 10.474, 18.449], [6.645, 6.449, 19.18], [4.695, 4.874, 19.733], [7.218, 8.176, 12.076], [1.129, 6.93, 14.423], [2.836, 6.5, 19.699]]}, "structure_after_r2SCAN": {"cell_angstrom": [10.5, 10.5, 31.0], "elements": "O O O O O O O O O O Si O O Si O Si O Si Si Si O O Si O Si Si O O O O O O O O O Si Si Si Si O O O O Si Si Si Si O O O O O O Si O Si Si Si O Si Si O O O Si O O O O O O O O O Hf O O Hf O O O O Hf Hf O Hf Hf O O O O O O O Hf Hf Hf O O O Hf O O O O Hf O O O O O Hf Hf O O O O Hf O O O Hf Hf O O Hf Hf O O O Hf O Hf O O Hf Hf O Hf O Hf O O O O Gd Gd O O Gd Gd O O Gd O Gd Gd Gd O O O O O O O O O Gd O Gd O Gd O Gd", "tags": "111111010110011001101100110001111110100000001100101011010100010101000000212212122222111121121111122112211112221212222211212122112222211111212211111111111111111111111111111111", "positions_angstrom": [[9.732, 9.487, 17.127], [3.838, 10.273, 13.663], [9.632, 9.908, 11.015], [1.266, 0.55, 10.2], [9.716, 4.922, 11.229], [10.333, 3.969, 13.705], [4.453, 9.65, 6.9], [0.595, 10.2, 13.386], [8.537, 1.467, 6.452], [8.398, 7.146, 10.68], [4.651, 6.247, 12.444], [7.376, 3.233, 5.139], [0.946, 4.693, 7.141], [4.23, 3.601, 14.084], [5.986, 0.299, 10.846], [6.876, 3.673, 9.062], [5.668, 2.308, 6.664], [10.074, 3.402, 15.195], [1.725, 2.123, 10.43], [7.638, 4.477, 6.18], [7.478, 4.715, 10.107], [6.994, 2.125, 9.495], [7.037, 1.801, 5.924], [3.736, 7.984, 8.959], [9.742, 6.23, 16.748], [10.445, 10.303, 9.634], [4.227, 7.091, 6.553], [0.634, 2.072, 6.732], [2.06, 8.692, 7.034], [0.992, 8.052, 11.864], [3.324, 7.066, 13.021], [4.482, 6.134, 10.843], [10.182, 4.702, 16.294], [0.776, 2.827, 11.565], [1.512, 5.373, 12.237], [10.15, 5.696, 7.164], [1.711, 6.885, 12.763], [1.544, 3.213, 7.47], [5.978, 0.838, 9.311], [6.539, 0.26, 5.547], [0.088, 8.867, 8.866], [5.784, 6.479, 8.529], [7.687, 3.846, 7.678], [4.573, 2.698, 7.79], [4.839, 9.797, 14.85], [4.942, 7.202, 9.706], [0.469, 8.68, 7.284], [9.09, 5.178, 6.039], [5.744, 8.302, 10.478], [5.279, 3.87, 8.704], [5.554, 2.619, 14.039], [10.352, 9.984, 6.508], [4.525, 4.72, 12.964], [10.399, 9.205, 12.29], [9.738, 0.863, 8.639], [0.32, 4.256, 12.164], [5.798, 6.813, 6.922], [8.793, 5.709, 10.136], [4.536, 1.378, 8.746], [9.944, 0.983, 7.038], [3.575, 8.362, 7.37], [9.157, 8.592, 13.148], [6.461, 5.6, 6.093], [3.216, 2.092, 10.962], [6.073, 9.755, 6.763], [0.818, 2.517, 15.83], [9.519, 5.755, 8.658], [6.605, 8.215, 6.611], [3.15, 3.108, 7.129], [6.627, 10.364, 8.179], [1.504, 2.949, 9.058], [10.481, 7.232, 6.767], [4.575, 1.568, 23.701], [2.705, 5.362, 17.583], [1.073, 8.289, 25.091], [1.07, 9.543, 23.508], [3.164, 3.03, 21.173], [6.322, 5.705, 23.99], [7.186, 0.581, 17.565], [1.075, 6.818, 23.703], [6.321, 4.33, 25.461], [8.069, 9.545, 23.508], [9.822, 5.706, 23.991], [4.575, 3.038, 25.092], [8.626, 2.803, 19.715], [1.265, 3.97, 21.392], [9.925, 1.405, 20.346], [8.244, 8.099, 19.778], [8.072, 6.821, 23.7], [9.925, 8.037, 21.695], [6.348, 9.293, 21.733], [1.076, 4.292, 23.511], [0.587, 7.174, 16.821], [6.721, 8.41, 17.512], [4.706, 4.353, 21.355], [1.152, 9.211, 21.34], [4.539, 4.292, 17.395], [2.824, 1.89, 25.518], [2.822, 4.331, 25.469], [0.916, 5.111, 19.768], [8.335, 3.925, 21.405], [9.818, 1.891, 25.518], [2.825, 7.142, 25.518], [6.388, 3.227, 21.298], [1.633, 9.557, 15.981], [1.166, 9.153, 17.934], [4.941, 7.78, 19.761], [6.322, 9.582, 25.466], [8.073, 1.573, 23.692], [4.573, 6.82, 23.699], [2.937, 8.047, 17.832], [9.82, 0.455, 23.991], [8.162, 9.542, 18.242], [6.321, 7.139, 25.518], [9.823, 7.141, 25.517], [4.579, 9.544, 23.506], [4.57, 4.293, 23.51], [2.822, 0.456, 23.991], [2.855, 5.437, 21.826], [9.992, 5.346, 21.883], [1.072, 1.568, 23.708], [4.872, 8.002, 21.728], [4.574, 8.289, 25.09], [2.339, 0.365, 21.544], [2.823, 9.582, 25.46], [8.073, 3.039, 25.087], [3.033, 1.391, 19.849], [1.067, 2.414, 19.739], [8.073, 4.297, 23.505], [6.327, 1.888, 25.515], [8.072, 8.29, 25.092], [9.821, 4.333, 25.462], [6.325, 0.453, 23.99], [0.938, 7.814, 19.632], [8.03, 5.502, 20.354], [9.816, 6.562, 20.198], [8.307, 9.282, 21.425], [2.886, 8.174, 21.465], [1.073, 3.041, 25.095], [3.31, 2.81, 18.272], [2.824, 5.703, 23.995], [9.818, 9.582, 25.463], [9.831, 10.643, 21.951], [6.419, 9.726, 14.43], [5.701, 5.929, 16.928], [4.599, 9.548, 17.944], [6.761, 1.699, 15.66], [3.058, 2.558, 13.74], [4.658, 0.375, 16.076], [1.994, 0.85, 14.652], [6.54, 7.305, 15.318], [8.736, 6.922, 15.682], [5.957, 6.967, 13.124], [1.317, 3.656, 17.824], [6.06, 3.032, 17.323], [10.256, 8.63, 15.074], [2.746, 6.91, 15.877], [4.634, 1.323, 12.239], [5.81, 6.082, 21.858], [8.691, 2.628, 15.336], [9.12, 6.194, 18.226], [10.703, 10.176, 19.588], [10.062, 2.813, 21.819], [8.098, 0.243, 20.007], [3.915, 4.396, 15.467], [4.497, 8.339, 15.545], [4.857, 0.672, 19.602], [6.585, 1.972, 19.186], [2.527, 10.505, 18.506], [6.647, 6.526, 18.888], [4.811, 4.961, 19.431], [7.312, 8.658, 11.71], [1.148, 7.052, 14.281], [2.841, 6.596, 19.505]]}, "run_times": ["melt and quench of 2 cells with the learned potential PET-MAD, 64 runs (174 atoms): 2,160 to 6,438 s each on 4 vCPUs (AMD EPYC, Intel Xeon).", "r²SCAN relaxation in VASP, 128 runs (174 atoms): 1,332 to 7,507 s each on 16 vCPUs (AMD EPYC, Intel Xeon).", "HSE06 single point in VASP, 4 runs (174 atoms): 1,498 to 1,744 s each on 16 vCPUs (AMD EPYC)."]}